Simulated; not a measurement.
{"formula": "Mn2AgZn9", "space_group": "P4/mmm", "property": "magnetocrystalline anisotropy and orbital moments", "method": {"name": "r²SCAN with spin–orbit coupling, in the projected form, by second variation, summed by tetrahedra", "program": "dft", "known_error": "On 20 ferromagnetic metals in our tests, given their measured structures and orders, it had the measured easy direction for 16 and the anisotropy constant within a factor of two for 10, but another order can reverse its sign. r²SCAN has no unique form for spins that can tilt. On 60 random magnets with small cells, in the DFT code but with smearing, older PAW data and coarser k-meshes, the spin–orbit part in its multicollinear form, which we trust less, differed from the projected form's by a median of 21%, and had the other sign for 6. In the projected form, second variation came within 10% of self-consistent runs for 56 of the 58 of those that had both."}, "notes": ["The anisotropy is for 0 K, and includes the dipolar energy. We haven't tested the orbital moments against measurements.", "The remaining notes are on the crystal's structure and ground state.", "r²SCAN can give a metal moments that are too large, or that the real one lacks, and can choose the wrong order."], "caution": "The crystal's structure or ground state is in some doubt; see the notes after the results.", "structure": {"cell": {"a": 3.849, "c": 11.517}, "sites": [["Mn", "2g", 0, 0, 0.3388], ["Ag", "1a", 0, 0, 0], ["Zn", "1c", 0.5, 0.5, 0], ["Zn", "2e", 0, 0.5, 0.5], ["Zn", "2h", 0.5, 0.5, 0.3306], ["Zn", "4i", 0, 0.5, 0.1735]], "relaxed_in": "r²SCAN", "starting_structure": "a calculated one from the Alexandria database"}, "values": {"anisotropy_constant_MJ_per_m3": 0.21, "anisotropy_energy_meV_per_magnetic_atom": 0.11, "easy_axis": "c", "direction_is_clear_of_the_k_point_error": true, "orbital_moments_μB": {"spins along c": {"Mn": 0.011, "Ag": 0.004}, "spins along a": {"Mn": 0.009, "Ag": 0.004}}}, "ground_state": {"method": "r²SCAN", "program": "dft", "energy_above_hull_meV_per_atom": 15, "magnetic_order": "antiferromagnetic"}, "notes_on_the_results": {"notes": ["In the calculated order, spins are parallel out to 3.71 Å, and opposed in all of the Mn–Mn pairs at 3.85 Å and in all at 5.35 Å. The real crystal's pattern can be another.", "Spin–orbit coupling is added to the collinear state by second variation. In r²SCAN the spin moments within atomic spheres are Mn ±3.60 μB.", "The easy axis is c. Spins at right angles to it, along a, cost 0.113 meV per magnetic atom more, so K = 0.212 MJ/m³, to within about 0.010 from the k-points and how they are summed.", "In meV per magnetic atom, the energy along a less that along c is made of +0.072 from spin–orbit coupling in second variation with smearing, +0.007 from removing the smearing and +0.034 from the dipolar fields between the atoms (without a sample's shape). Half the change in each element's spin–orbit energy is Mn +0.050, Ag +0.015, Zn +0.006. That splits what two elements cause together equally between them, and would add up to the first part if second order were exact.", "Orbital moments are means over a site's atoms, projected on orthogonalised (Löwdin) atomic orbitals, in second variation, and positive where parallel to the atom's spin.", "The dipolar part is summed over the spin density of the run without spin–orbit coupling. It leaves out each atom's field on itself, taking an atom to be all the points that lie nearest to it.", "In its projected form, r²SCAN sees the spin density only along the direction that is being tested, so a tilt of the spins away from that direction has no exchange field.", "The finest k-mesh has 1,024 points. The directions' energies are summed on it by tetrahedra, which have no smearing but converge more slowly with the k-mesh. The density, the spin and orbital moments and the elements' shares have a Gaussian smearing of 0.1 eV. The PAW data and the cutoff, of 528 eV, are the defaults of the DFT code.", "The remaining notes are on the crystal's structure and ground state.", "Against the structure on which the magnetic orders were first compared, the lowest one's relaxation strains the crystal by up to 3.3%."]}, "run_times": {"this_property": ["r²SCAN single point (24 atoms, 128 k-points, spin-polarised): 22 s on 8 vCPUs (Intel Xeon).", "NumPy and SciPy, dipolar sum over the spin density: 10 s on 8 vCPUs (Intel Xeon).", "r²SCAN single point with force-theorem magnetic anisotropy, continued from the converged state, 2 runs (24 atoms, 128 k-points, spin-polarised): 1.8 min and 5.6 min (1,024-point k-mesh for the non-self-consistent bands) on 8 vCPUs (Intel Xeon).", "Together these used 63 vCPU-minutes."]}}